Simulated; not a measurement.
{"formula": "As2SeS2", "space_group": "P2_1/c", "property": "point defect", "of": {"defect": "N on S's site", "site": ["S", "4e", 0.3688, 0.6313, 0.3831]}, "method": {"name": "HSE06 supercell at one k-point, with the atoms held where r²SCAN+rVV10 left them after a search in PBEsol, and corrected for its size", "program": "VASP 6.6.1, with our DFT code for the band gap and the permittivities, and pydefect 0.10.1 for the correction", "known_error": "Only two deep acceptors' levels were checked, which were 0.06 and 0.13 eV deeper than measured."}, "notes": ["Charges from +3 to −1 were calculated, in a supercell of 60 atoms whose images lie 9.5 Å apart. There, at one mean-value k-point, away from Γ, VASP relaxed 17 defect structures with PBEsol, and then, with r²SCAN+rVV10, the best at each charge that the defect held. A relaxation stops, often at its first step in the second functional, once it is predicted to gain under 4 meV more in the first or 8 meV in the second, and that gain is counted. One that runs out of steps may have up to 50 meV left. The size correction (after Kumagai and Oba) uses a static permittivity of 7.8 to 15.4 by axis. Of two sites it is on the one that is lowest at a charge of −1, by 0.02 eV in PBEsol. Its other charges were started only there, and on another site its levels may differ.", "VASP then ran HSE06 on six of the defect's structures and on the perfect cell, with the atoms held. Those are the states that were stable in r²SCAN or might become so, and the hybrid hasn't tested any other charge. The valence-band top is the perfect cell's highest level, moved by r²SCAN's step from its k-point to the true top, and the gap of 1.8 eV is HSE06's by our DFT code.", "Only the nearest neighbours are listed, so longer bonds may be left out.", "The remaining notes are on the crystal's structure and ground state.", "The gap in r²SCAN+rVV10 is typically 20 to 30% too narrow, by our tests."], "caution": "Some of these results are doubtful; see the notes after them.", "structure": {"cell": {"a": 4.483, "b": 9.458, "c": 11.921, "beta": 107.48}, "sites": [["As", "4e", 0.053, 0.1288, 0.2785], ["As", "4e", 0.2881, 0.673, 0.9833], ["Se", "4e", 0.1802, 0.0825, 0.6633], ["S", "4e", 0.0602, 0.7044, 0.5987], ["S", "4e", 0.3688, 0.6313, 0.3831]], "relaxed_in": "r²SCAN+rVV10", "starting_structure": "a calculated one from the Alexandria database"}, "values": {"host_band_gap_eV": 1.79, "stable_charges": [2, 1, 0, -1], "transition_levels": [{"charges": "+2/+1", "above_valence_band_eV": 0.07, "below_conduction_band_eV": 1.73}, {"charges": "+1/0", "above_valence_band_eV": 0.07, "below_conduction_band_eV": 1.72}, {"charges": "0/-1", "above_valence_band_eV": 0.6, "below_conduction_band_eV": 1.19}]}, "ground_state": {"method": "r²SCAN+rVV10", "program": "our DFT code", "energy_above_hull_meV_per_atom": 20, "magnetic_order": "none"}, "notes_on_the_results": {"notes": ["As the Fermi level rises through the gap, the defect's charge goes from +2 to +1, then 0, then −1. (+2/+1) lies 0.07 eV above the valence-band top and 1.73 eV below the conduction-band bottom. (+1/0) lies 0.07 eV above the valence-band top and 1.72 eV below the conduction-band bottom. (0/−1) lies 0.60 eV above the valence-band top and 1.19 eV below the conduction-band bottom.", "Counting from the valence-band top, the study from r²SCAN+rVV10's energies, in the same gap, has (+2/0) at 0.05 eV; (0/−1) at 0.59 eV.", "At a charge of −1, it has 2 As at 1.78 Å, where S had 2 As at 2.26 to 2.29 Å, and lies 0.4 Å off the site. At a charge of 0, with one unpaired electron and 49% of the atoms' spin on one N, it has 2 As at 1.78 to 1.81 Å, where S had 2 As at 2.26 to 2.29 Å, and lies 0.5 Å off the site. At a charge of +1, it has 1 S at 1.79 Å and 2 As at 1.93 Å, where S had 2 As at 2.26 to 2.29 Å, and lies 0.4 Å off the site, and one S atom has moved 1.6 Å towards the defect's site. At a charge of +2, with one unpaired electron and 73% of the atoms' spin on one S and one N, it has 1 S at 1.68 Å and 2 As at 1.93 to 1.98 Å, where S had 2 As at 2.26 to 2.29 Å, and lies 0.6 Å off the site, and one S atom has moved 1.7 Å towards the defect's site.", "At a charge of +2, HSE06 leaves a force of 0.8 eV/Å, net of any in the perfect cell, on an atom, so that state might gain up to some tenths of an eV by relaxing.", "That near the valence-band top, and at so high a charge, (+2/+1) may not lie in the gap at all, given the error of the correction for the cell's size.", "The charge +1 is stable by only 0.01 eV, which is within this method's error, so it may not be stable at all.", "The remaining notes are on the crystal's structure and ground state.", "The crystal lies 20 meV per atom above another structure of this formula, one from our own calculations in space group P2_1/c too but with its atoms arranged differently."]}, "run_times": {"this_property": ["Our DFT code, r²SCAN single point, 2 runs (20 atoms): 12 s (20 k-points) and 32 s (84 k-points) on 4 vCPUs (Intel Xeon 6975P-C).", "Our DFT code, r²SCAN single point with band energies, 2 runs (20 atoms, 20 k-points): 24 s (bands at 19 k-points) and 32 s (bands at 63 k-points) on 4 vCPUs.", "Our DFT code, r²SCAN single point with band energies (20 atoms, 48 k-points, bands at 4 k-points): 7 s on 16 vCPUs (AMD EPYC).", "Our DFT code, HSE06 single point with band energies (20 atoms, 45 k-points, bands at 2 k-points): 4.6 min on 32 vCPUs (AMD EPYC).", "Our DFT code, r²SCAN DFPT Γ-point phonons, permittivity and Born charges with their ground state (20 atoms, 48 k-points, further k-points of its own for the field's response): 8 s on one H100 GPU.", "pydefect, finite-size charge corrections, 29 runs: 2 to 3 s each on 4 vCPUs, summing to 66 s.", "Its runs, timed or not, include those on the perfect crystal, and the semilocal search for the defect's structures."]}}